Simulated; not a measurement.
{"material": "amorphous SiO₂/largely crystalline HfO₂ with an oxide layer of 75% Sr and 25% B", "family": "dipole layers between amorphous silica and largely crystalline hafnia", "design": {"dopant": "B", "codopant": "Sr", "share": 75}, "added_cations_1e14_per_cm2": {"B": 1.81, "Sr": 5.44}, "method": "Learned potentials made this structure. NEP89 quenched the two films, and PET-MAD relaxed them, and then, with every mass set to 25 u, melted the middle of the stack at 5000 K, held it at 3200 K for 4.5 ps, cooled it to 1400 K in 9 ps and then to 100 K, and relaxed it. r²SCAN at 500 eV (PAW, Γ point, dipole correction) then relaxed it for up to 12 steps, towards 0.12 eV/Å. Atoms tagged 0 stayed where the potentials put them, and those tagged 2 moved as one body. The undoped stacks' and crystalline oxides' values were calculated beforehand in the DFT code, with the same PAW files. A threshold shift is the vacuum step of a blank, which is the same stack with a layer of HfO₂, less this stack's.", "check_against_measurements": "This method missed its check: for six elements, differences between mean shifts were 0.32 V off, where 0.25 was allowed and predicting no change gives 0.44. That supports a large change's direction, and not its size. The other quantities are unchecked. No measured shift was compared for B. Measured with Sr alone, in other stacks: the most negative of five caps of unknown dose (Kirsch et al., Applied Physics Letters, 2008), whose shifts were 0.25 to 0.6 V in size (Sivasubramani et al., VLSI Symposium 2007).", "limits": "There is no silicon channel, gate metal or fixed charge, and the layer was put at the interface by hand. The potentials have no explicit long-range electrostatics. PET-MAD's energies favour large dipoles more than r²SCAN's do, so it probably exaggerates differences between layers. The slab's free faces can set its gap. The melt's height is fixed by an assumed volume for each oxide, which the added thickness mostly repeats.", "note": "This is one small glass. Its step scatters from glass to glass by 0.6 to 1.2 V, depending on the layer, so only the mean of many is a prediction. A state's shares are as the DFT code divides it among the atoms, and another division would give other shares.", "zero_of_the_shifts": "The blank only adds HfO₂ to HfO₂, which should shift nothing, yet its vacuum step lies 0.26 ± 0.05 V from that of the stack with no layer, for an unknown cause. So the zero of these shifts is unsure by about that much, and those from the blank were mostly more negative than the measured ones.", "threshold_shift_of_all_cells_V": {"mean": -0.932, "standard_error": 0.089, "cells": 127, "mean_from_the_stack_with_no_layer": -0.661}, "r2SCAN": {"vacuum_step_hafnia_less_silica_eV": -0.595, "slab_gap_eV": 4.324, "highest_filled_state_shares": {"Si": 0.0, "O": 0.94, "Hf": 0.05, "Sr": 0.0, "B": 0.0}, "lowest_empty_state_shares": {"Si": 0.0, "O": 0.39, "Hf": 0.61, "Sr": 0.0, "B": 0.0}, "threshold_shift_V": -1.427, "largest_force_left_eV_per_angstrom": 0.071, "dopants": {"B": {"effective_coordination_number": 2.89, "oxygen_bond_angstrom": 1.37, "share_of_its_oxygens_on_Si": 0.83, "share_of_its_oxygens_on_Hf": 0.0}, "Sr": {"effective_coordination_number": 4.95, "oxygen_bond_angstrom": 2.556, "share_of_its_oxygens_on_Si": 0.68, "share_of_its_oxygens_on_Hf": 0.52}}, "Si_O_Si_bridges": 38, "oxygens_on_one_Si": 20, "O_O_bonds": 0}, "structure_from_the_learned_potentials": {"cell_angstrom": [10.5, 10.5, 29.0], "elements": "Si O Si O Si O Si Si O O O Si O Si O O O Si O O O O Si O Si O O O O Si O O O O O O Si Si Si Si Si O O O O O Si O O O O O O O O O Si O O O Si Si O O O Si O Si O O Si Si O O Hf Hf O O Hf O Hf O O O O Hf Hf O Hf O Hf O O Hf O O O O O Hf O Hf O O O O Hf O O O O Hf O O Hf O O Hf Hf O O Hf O Hf Hf O Hf O O O Hf O O O Hf O O O O O O Hf Hf O Sr B O Sr O Sr O Sr O Sr O O O O O B Sr", "tags": "01010000111111011111110110011001001011101000011110000010000101001101001012122112212112211222111221112121111122121111221112221212122122122212122211111111111111111", "positions_angstrom": [[3.743, 9.258, 7.248], [6.094, 2.574, 10.728], [0.996, 9.025, 6.406], [4.033, 0.906, 10.438], [5.669, 6.847, 7.414], [3.729, 0.395, 7.462], [1.188, 6.043, 6.087], [9.689, 3.949, 5.856], [9.155, 9.108, 12.336], [3.164, 6.438, 14.817], [6.776, 2.297, 16.872], [8.706, 1.34, 9.283], [1.35, 7.469, 10.155], [0.84, 6.167, 10.999], [6.398, 7.084, 8.839], [8.04, 6.816, 13.42], [3.187, 9.079, 15.923], [7.438, 3.436, 10.838], [0.296, 4.969, 9.998], [8.716, 0.188, 10.396], [4.709, 6.918, 12.634], [3.852, 1.089, 15.479], [3.985, 4.706, 6.208], [7.821, 2.575, 14.552], [3.019, 0.116, 16.441], [5.349, 4.508, 5.283], [6.988, 3.467, 7.116], [8.682, 2.803, 9.992], [3.408, 9.712, 12.291], [10.188, 5.199, 8.521], [9.614, 4.097, 7.483], [8.621, 1.136, 12.846], [8.946, 6.193, 8.806], [3.477, 3.138, 6.447], [1.88, 5.478, 11.962], [4.702, 2.614, 8.529], [7.21, 6.756, 14.845], [8.766, 7.544, 12.184], [4.565, 2.426, 10.145], [4.295, 1.884, 7.144], [7.822, 1.576, 15.869], [2.595, 9.152, 6.099], [4.532, 5.652, 7.459], [8.241, 4.316, 5.15], [0.747, 9.041, 8.017], [3.587, 3.468, 10.817], [4.383, 5.936, 13.83], [7.799, 7.436, 10.871], [1.175, 3.585, 14.06], [8.18, 1.117, 6.112], [0.695, 7.567, 5.74], [9.844, 1.242, 8.121], [0.072, 10.287, 5.918], [0.232, 5.026, 5.27], [1.735, 10.108, 10.287], [2.716, 5.594, 5.683], [6.854, 4.629, 5.965], [5.634, 1.477, 6.332], [7.288, 1.22, 8.523], [9.079, 9.198, 15.063], [9.772, 1.103, 6.47], [8.151, 10.35, 11.897], [5.046, 8.304, 6.911], [3.22, 8.6, 8.641], [7.178, 4.948, 10.32], [7.613, 6.355, 9.682], [6.85, 6.189, 6.475], [1.702, 8.819, 9.324], [0.929, 5.877, 7.698], [10.278, 2.436, 5.672], [2.776, 0.356, 11.376], [7.044, 1.832, 7.027], [6.827, 8.331, 15.184], [3.121, 3.101, 21.837], [5.504, 1.466, 18.268], [1.872, 6.593, 23.423], [5.976, 4.848, 23.847], [7.194, 8.056, 19.574], [3.049, 9.958, 19.686], [0.726, 4.844, 23.85], [1.873, 3.096, 23.423], [4.085, 6.374, 17.724], [8.371, 3.095, 21.838], [9.37, 1.403, 16.293], [9.896, 6.549, 18.355], [9.784, 8.343, 22.319], [7.123, 3.096, 23.424], [4.255, 8.385, 20.226], [3.178, 3.289, 19.642], [0.728, 8.344, 23.844], [4.535, 8.348, 22.319], [5.65, 10.097, 22.034], [4.459, 4.832, 20.219], [2.443, 3.64, 12.528], [1.382, 5.283, 16.795], [0.728, 1.346, 23.846], [8.37, 6.599, 21.837], [9.341, 1.34, 19.974], [1.474, 2.756, 18.602], [0.242, 8.454, 18.304], [3.169, 4.849, 23.795], [8.398, 6.556, 19.743], [0.398, 6.592, 22.034], [4.234, 3.157, 17.962], [3.994, 1.334, 20.108], [2.023, 5.104, 19.612], [8.094, 9.832, 19.661], [9.696, 8.352, 20.207], [0.401, 3.096, 22.033], [3.119, 10.095, 21.836], [0.756, 7.941, 16.458], [9.785, 4.844, 22.32], [1.193, 10.324, 19.116], [7.349, 4.989, 19.129], [10.475, 1.289, 18.087], [9.371, 9.936, 18.08], [8.42, 1.349, 23.795], [1.872, 10.094, 23.42], [2.606, 7.183, 16.539], [1.478, 0.7, 16.548], [3.788, 0.115, 17.91], [9.786, 1.346, 22.32], [5.977, 1.346, 23.849], [7.121, 6.597, 23.422], [8.252, 3.228, 19.725], [3.17, 8.346, 23.794], [3.525, 6.558, 19.623], [3.169, 1.348, 23.788], [6.528, 2.352, 19.657], [8.417, 4.847, 23.792], [4.535, 4.847, 22.32], [9.676, 4.786, 20.268], [8.42, 8.346, 23.795], [8.369, 10.097, 21.838], [0.426, 4.72, 18.466], [5.649, 3.096, 22.035], [3.12, 6.596, 21.837], [5.978, 8.349, 23.846], [7.156, 0.126, 15.431], [0.396, 10.095, 22.034], [8.088, 5.946, 15.884], [4.537, 1.346, 22.318], [7.123, 10.096, 23.424], [5.649, 6.598, 22.032], [6.078, 4.842, 17.128], [7.808, 9.371, 15.259], [6.596, 10.398, 18.57], [2.701, 3.29, 15.906], [10.114, 6.671, 11.976], [0.201, 0.301, 14.391], [2.061, 1.553, 12.206], [4.957, 9.779, 14.144], [9.525, 3.236, 18.118], [5.047, 8.457, 10.944], [3.987, 4.335, 13.635], [7.896, 3.417, 12.395], [6.636, 9.947, 12.095], [2.194, 7.966, 18.755], [5.767, 5.95, 14.794], [8.095, 2.37, 13.249], [10.366, 5.683, 14.82]]}, "structure_after_r2SCAN": {"cell_angstrom": [10.5, 10.5, 29.0], "elements": "Si O Si O Si O Si Si O O O Si O Si O O O Si O O O O Si O Si O O O O Si O O O O O O Si Si Si Si Si O O O O O Si O O O O O O O O O Si O O O Si Si O O O Si O Si O O Si Si O O Hf Hf O O Hf O Hf O O O O Hf Hf O Hf O Hf O O Hf O O O O O Hf O Hf O O O O Hf O O O O Hf O O Hf O O Hf Hf O O Hf O Hf Hf O Hf O O O Hf O O O Hf O O O O O O Hf Hf O Sr B O Sr O Sr O Sr O Sr O O O O O B Sr", "tags": "01010000111111011111110110011001001011101000011110000010000101001101001012122112212112211222111221112121111122121111221112221212122122122212122211111111111111111", "positions_angstrom": [[3.743, 9.258, 7.248], [6.134, 2.563, 10.725], [0.996, 9.025, 6.406], [4.084, 0.896, 10.437], [5.669, 6.847, 7.414], [3.729, 0.395, 7.462], [1.188, 6.043, 6.087], [9.689, 3.949, 5.856], [9.262, 9.096, 12.291], [3.462, 6.512, 14.818], [7.2, 2.332, 16.874], [8.712, 1.351, 9.277], [1.391, 7.443, 10.115], [0.902, 6.136, 10.963], [6.398, 7.084, 8.839], [8.173, 6.821, 13.396], [3.622, 9.142, 15.975], [7.466, 3.437, 10.852], [0.331, 4.942, 9.976], [8.786, 0.178, 10.356], [4.984, 6.958, 12.633], [4.246, 1.156, 15.481], [3.985, 4.706, 6.208], [8.259, 2.604, 14.559], [3.459, 0.183, 16.482], [5.349, 4.508, 5.283], [6.988, 3.467, 7.116], [8.698, 2.814, 9.977], [3.523, 9.74, 12.345], [10.188, 5.199, 8.521], [9.614, 4.097, 7.483], [8.823, 1.145, 12.795], [8.946, 6.193, 8.806], [3.477, 3.138, 6.447], [1.951, 5.463, 11.932], [4.702, 2.614, 8.529], [7.454, 6.798, 14.863], [8.856, 7.54, 12.146], [4.609, 2.42, 10.146], [4.295, 1.884, 7.144], [8.246, 1.608, 15.877], [2.595, 9.152, 6.099], [4.532, 5.652, 7.459], [8.241, 4.316, 5.15], [0.747, 9.041, 8.017], [3.646, 3.479, 10.806], [4.661, 5.978, 13.834], [7.835, 7.448, 10.864], [1.481, 3.657, 14.189], [8.18, 1.117, 6.112], [0.695, 7.567, 5.74], [9.844, 1.242, 8.121], [0.072, 10.287, 5.918], [0.232, 5.026, 5.27], [1.796, 10.081, 10.341], [2.716, 5.594, 5.683], [6.854, 4.629, 5.965], [5.634, 1.477, 6.332], [7.288, 1.22, 8.523], [9.427, 9.153, 15.052], [9.772, 1.103, 6.47], [8.297, 10.366, 11.885], [5.046, 8.304, 6.911], [3.22, 8.6, 8.641], [7.194, 4.952, 10.339], [7.618, 6.358, 9.693], [6.85, 6.189, 6.475], [1.717, 8.822, 9.334], [0.929, 5.877, 7.698], [10.278, 2.436, 5.672], [2.854, 0.356, 11.417], [7.044, 1.832, 7.027], [7.128, 8.389, 15.189], [3.639, 3.165, 21.879], [5.986, 1.516, 18.319], [2.39, 6.657, 23.465], [6.493, 4.912, 23.889], [7.712, 8.127, 19.616], [3.546, 10.025, 19.731], [1.244, 4.908, 23.892], [2.391, 3.159, 23.465], [4.555, 6.421, 17.748], [8.888, 3.159, 21.879], [9.782, 1.428, 16.332], [10.383, 6.596, 18.384], [10.302, 8.407, 22.361], [7.64, 3.16, 23.466], [4.747, 8.449, 20.261], [3.677, 3.354, 19.69], [1.246, 8.408, 23.886], [5.053, 8.411, 22.361], [6.167, 10.161, 22.076], [4.966, 4.9, 20.247], [2.607, 3.686, 12.581], [1.865, 5.36, 16.874], [1.245, 1.41, 23.888], [8.887, 6.662, 21.879], [9.848, 1.406, 20.018], [1.963, 2.821, 18.657], [0.731, 8.513, 18.362], [3.686, 4.913, 23.837], [8.899, 6.62, 19.788], [0.916, 6.656, 22.076], [4.7, 3.205, 17.996], [4.514, 1.391, 20.144], [2.526, 5.162, 19.671], [8.596, 9.902, 19.704], [10.21, 8.408, 20.246], [0.918, 3.16, 22.075], [3.637, 10.159, 21.878], [1.197, 7.997, 16.492], [10.303, 4.908, 22.362], [1.692, 10.385, 19.174], [7.861, 5.052, 19.184], [10.955, 1.352, 18.133], [9.868, 9.996, 18.125], [8.937, 1.413, 23.837], [2.389, 10.158, 23.462], [3.058, 7.239, 16.592], [1.911, 0.742, 16.606], [4.25, 0.192, 17.936], [10.303, 1.41, 22.361], [6.495, 1.41, 23.891], [7.639, 6.66, 23.464], [8.756, 3.291, 19.777], [3.687, 8.41, 23.836], [4.02, 6.62, 19.661], [3.687, 1.411, 23.83], [7.029, 2.437, 19.669], [8.934, 4.911, 23.834], [5.053, 4.911, 22.362], [10.192, 4.847, 20.31], [8.938, 8.41, 23.837], [8.887, 10.161, 21.88], [0.926, 4.767, 18.54], [6.166, 3.16, 22.077], [3.638, 6.66, 21.879], [6.496, 8.412, 23.888], [7.568, 0.167, 15.419], [0.914, 10.159, 22.075], [8.381, 6.036, 15.898], [5.055, 1.41, 22.36], [7.641, 10.16, 23.466], [6.166, 6.662, 22.074], [6.52, 4.88, 17.226], [8.159, 9.384, 15.254], [7.096, 10.467, 18.616], [3.14, 3.374, 15.939], [10.179, 6.655, 11.905], [0.563, 0.306, 14.48], [2.163, 1.57, 12.247], [5.26, 9.848, 14.131], [10.012, 3.294, 18.148], [5.163, 8.524, 10.952], [4.222, 4.399, 13.587], [7.956, 3.389, 12.395], [6.771, 10.008, 12.104], [2.678, 8.016, 18.783], [6.027, 5.971, 14.825], [8.332, 2.375, 13.233], [10.718, 5.891, 15.048]]}, "run_times": ["melt and quench of 2 cells with the learned potential PET-MAD, 64 runs (161 atoms): 2,542 to 6,473 s each on 4 vCPUs (AMD EPYC, Intel Xeon).", "r²SCAN relaxation, 127 runs (161 atoms): 115 to 875 s each on 16 vCPUs (AMD EPYC, Intel Xeon).", "HSE06 single point, 4 runs (161 atoms): 391 to 465 s each on 16 vCPUs (AMD EPYC)."]}